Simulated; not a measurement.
{"material": "amorphous SiO₂/largely crystalline HfO₂ with an oxide layer of 50% La and 50% W, at 10.9×10¹⁴ cations/cm²", "family": "thinner and thicker dipole layers between amorphous silica and largely crystalline hafnia", "design": {"dopant": "W", "codopant": "La", "share": 50, "cations": 12}, "added_cations_1e14_per_cm2": {"La": 5.44, "W": 5.44}, "method": "Learned potentials made this structure. NEP89 quenched the two films, and PET-MAD relaxed them, and then, with every mass set to 25 u, melted the middle of the stack at 5000 K, held it at 3200 K for 4.5 ps, cooled it to 1400 K in 9 ps and then to 100 K, and relaxed it. r²SCAN at 500 eV (PAW, Γ point, dipole correction) then relaxed it for up to 12 steps, towards 0.12 eV/Å. Atoms tagged 0 stayed where the potentials put them, and those tagged 2 moved as one body. The undoped stacks' and crystalline oxides' values were calculated beforehand in the DFT code, with the same PAW files. A threshold shift is the vacuum step of a blank, which is the same stack with a layer of HfO₂, less this stack's. The blank's layer has as many cations as this one. What HSE06 adds to the blank is taken from a blank with eight. No cell was tested for whether bonds still join the silica to the hafnia.", "check_against_measurements": "At this dose the method failed its check. With La, Al and Y, mean shifts from the blank were 0.37 V off, where predicting no shift gives 0.29, though the three came out in the measured order. From the stack with no layer, which wasn't the check's zero, they were 0.20 V off. The measured values were interpolated or scaled from other doses, and the other elements and quantities are unchecked at this one. Measured with La alone, in other stacks: −55 mV for each 10¹⁴/cm² (Suarez-Segovia et al., IEEE Electron Device Letters), and −0.35 V from a cap of unknown dose (Sato et al., VLSI Symposium 2008). No measured shift was compared for W.", "limits": "There is no silicon channel, gate metal or fixed charge, and the layer was put at the interface by hand. The potentials have no explicit long-range electrostatics. PET-MAD's energies favour large dipoles more than r²SCAN's do, so it probably exaggerates differences between layers. The slab's free faces can set its gap. The melt's height is fixed by an assumed volume for each oxide, which the added thickness mostly repeats.", "note": "This is one small glass. Its step scatters from glass to glass by 0.6 to 1.2 V, depending on the layer, so only the mean of many is a prediction. A state's shares are as the DFT code divides it among the atoms, and another division would give other shares.", "zero_of_the_shifts": "The blank only adds HfO₂ to HfO₂, which should shift nothing, yet its vacuum step lies 0.41 ± 0.05 V from that of the stack with no layer, for an unknown cause. So the zero of these shifts is unsure by about that much, and those from the blank were mostly more negative than the measured ones.", "threshold_shift_of_all_cells_V": {"mean": -0.725, "standard_error": 0.071, "cells": 125, "mean_from_the_stack_with_no_layer": -0.318}, "r2SCAN": {"vacuum_step_hafnia_less_silica_eV": -1.791, "slab_gap_eV": 2.48, "highest_filled_state_shares": {"O": 0.95, "Si": 0.04, "Hf": 0.0, "La": 0.01, "W": 0.0}, "lowest_empty_state_shares": {"O": 0.38, "Si": 0.0, "Hf": 0.02, "La": 0.03, "W": 0.56}, "threshold_shift_V": -0.338, "largest_force_left_eV_per_angstrom": 0.11, "dopants": {"La": {"effective_coordination_number": 5.4, "oxygen_bond_angstrom": 2.409, "share_of_its_oxygens_on_Si": 0.25, "share_of_its_oxygens_on_Hf": 0.44}, "W": {"effective_coordination_number": 4.25, "oxygen_bond_angstrom": 1.818, "share_of_its_oxygens_on_Si": 0.08, "share_of_its_oxygens_on_Hf": 0.38}}, "Si_O_Si_bridges": 44, "oxygens_on_one_Si": 8, "O_O_bonds": 0}, "structure_from_the_learned_potentials": {"cell_angstrom": [10.5, 10.5, 32.0], "elements": "O Si O O O O O O O O O O O Si Si Si O O Si Si O O O O Si Si O Si Si O Si O Si O O O O Si O Si Si O O O Si O O O O O Si O O O O O O O Si O Si O Si O O Si Si Si Si O O O O Hf O O O Hf O O O Hf O O Hf O O Hf Hf O O Hf O O O O Hf O O O O Hf Hf O Hf O Hf Hf O Hf O O O Hf O O Hf O O Hf O O O Hf Hf O Hf O O O O Hf Hf O O Hf O O O O O Hf O O La O O La O O La O O O O W La O O W O O O O O O W W O O O La O O W O W O O La O O O", "tags": "100110001110111100110010000011100110110001111101011010011110000111001100121121222111221122211111122121222221211212221121221121112212211221112221111111111111111111111111111111111111111", "positions_angstrom": [[9.077, 8.496, 15.122], [8.002, 7.991, 6.05], [7.133, 3.147, 7.42], [7.927, 6.571, 9.474], [1.37, 6.393, 10.843], [8.863, 3.274, 5.513], [6.727, 7.056, 5.663], [1.797, 2.548, 8.499], [8.378, 8.051, 12.181], [6.34, 1.852, 12.417], [2.857, 8.081, 9.468], [3.029, 1.208, 6.585], [2.274, 10.371, 10.941], [8.928, 9.344, 11.358], [9.785, 3.983, 11.536], [6.669, 5.774, 14.106], [7.755, 9.486, 5.388], [6.931, 1.698, 5.164], [4.882, 5.12, 11.577], [3.281, 9.528, 11.899], [6.109, 5.636, 7.796], [7.339, 0.576, 7.524], [8.676, 2.792, 11.696], [2.779, 5.827, 8.401], [5.842, 5.8, 6.209], [6.678, 1.872, 8.291], [9.803, 2.257, 7.968], [6.895, 0.259, 5.965], [4.334, 8.734, 9.394], [2.394, 5.773, 13.378], [9.121, 6.644, 12.607], [10.271, 7.116, 8.181], [10.006, 3.238, 6.65], [1.174, 1.271, 12.81], [6.005, 5.124, 10.372], [5.298, 10.439, 5.968], [4.153, 3.799, 12.043], [7.518, 1.72, 11.356], [10.113, 4.796, 7.096], [2.876, 5.554, 6.801], [8.895, 7.682, 8.839], [2.576, 7.528, 18.402], [7.968, 0.124, 11.51], [4.568, 9.31, 10.922], [1.632, 6.775, 12.437], [0.023, 3.76, 10.089], [8.03, 8.326, 7.634], [3.839, 6.177, 10.904], [1.516, 6.285, 6.216], [8.24, 6.017, 13.82], [0.89, 0.517, 11.448], [4.183, 9.732, 8.133], [2.4, 4.097, 18.79], [0.881, 2.665, 6.001], [4.234, 6.1, 6.078], [9.227, 8.874, 9.86], [2.356, 8.281, 12.503], [3.724, 10.248, 13.265], [2.66, 6.531, 9.852], [3.01, 3.944, 6.608], [10.464, 6.344, 6.757], [6.355, 4.455, 5.393], [4.367, 0.51, 7.171], [0.293, 3.954, 12.752], [0.174, 1.171, 10.171], [6.358, 6.247, 9.254], [2.219, 2.569, 6.92], [7.271, 3.165, 5.808], [0.336, 2.454, 9.205], [5.527, 7.654, 9.234], [9.401, 7.14, 5.751], [5.075, 1.674, 8.073], [7.147, 0.511, 19.053], [9.126, 10.098, 26.408], [4.611, 3.938, 20.048], [4.559, 2.653, 15.278], [5.625, 8.635, 25.015], [8.252, 2.177, 19.321], [2.125, 0.858, 24.828], [2.126, 3.383, 25.017], [7.376, 0.892, 26.784], [8.796, 5.826, 22.744], [7.538, 3.268, 17.51], [9.474, 1.626, 20.818], [7.374, 7.516, 25.305], [3.874, 6.142, 26.776], [7.333, 1.574, 23.008], [5.474, 0.531, 22.706], [2.126, 10.1, 26.41], [3.877, 8.95, 26.836], [9.124, 0.852, 24.825], [5.609, 6.53, 22.692], [7.382, 7.37, 23.238], [0.61, 5.642, 17.377], [0.392, 2.085, 23.074], [8.891, 9.536, 21.663], [5.596, 10.396, 17.962], [3.876, 0.892, 26.78], [2.126, 8.633, 25.018], [5.996, 9.468, 21.63], [5.626, 6.109, 24.823], [0.118, 8.296, 21.533], [3.875, 2.267, 25.309], [9.125, 3.378, 25.02], [5.626, 4.851, 26.405], [7.372, 3.702, 26.835], [3.874, 7.518, 25.307], [0.415, 3.244, 21.124], [7.374, 8.95, 26.832], [2.196, 0.949, 22.744], [6.941, 4.914, 22.582], [0.377, 3.699, 26.835], [0.692, 10.038, 22.498], [5.626, 10.101, 26.408], [9.127, 8.629, 25.017], [0.373, 6.14, 26.785], [9.247, 0.728, 22.604], [2.133, 1.94, 20.939], [9.129, 6.102, 24.824], [2.346, 6.09, 22.653], [2.12, 6.106, 24.826], [3.876, 3.701, 26.835], [9.095, 6.931, 21.158], [3.639, 2.212, 19.629], [0.375, 7.513, 25.31], [3.611, 10.105, 22.51], [5.676, 3.564, 21.695], [1.68, 4.677, 21.506], [0.376, 8.949, 26.836], [7.375, 6.143, 26.776], [2.002, 7.476, 21.188], [2.125, 4.85, 26.408], [7.374, 2.265, 25.31], [7.169, 3.333, 20.356], [3.868, 7.442, 23.192], [0.376, 2.264, 25.309], [5.625, 3.384, 25.014], [6.748, 9.745, 16.12], [2.36, 1.675, 17.953], [0.34, 7.034, 23.146], [5.628, 0.858, 24.828], [9.126, 4.85, 26.409], [0.373, 0.89, 26.78], [5.1, 1.697, 21.113], [3.883, 8.893, 20.599], [9.538, 4.175, 22.08], [4.175, 0.308, 19.231], [0.852, 9.734, 14.313], [4.238, 0.214, 16.326], [6.547, 4.413, 14.974], [4.187, 5.877, 19.004], [7.166, 1.937, 15.518], [9.129, 5.484, 11.497], [5.355, 4.964, 17.185], [4.255, 4.988, 22.46], [7.613, 8.171, 16.007], [2.329, 3.485, 13.449], [5.513, 8.585, 18.594], [7.083, 1.95, 9.821], [8.957, 1.874, 16.046], [4.959, 2.349, 17.691], [1.998, 1.152, 15.23], [9.186, 1.017, 17.547], [10.376, 9.791, 11.982], [0.916, 9.273, 16.71], [3.931, 2.076, 23.27], [6.005, 3.468, 16.527], [1.191, 8.672, 18.367], [10.312, 3.352, 18.996], [8.025, 7.61, 17.597], [1.751, 9.916, 19.446], [5.656, 0.626, 14.04], [5.684, 5.835, 12.858], [6.394, 7.037, 15.165], [3.187, 1.733, 16.365], [9.591, 0.807, 14.818], [1.005, 4.007, 17.615], [2.227, 3.574, 16.201], [5.507, 6.859, 20.692], [7.49, 8.413, 20.138], [0.122, 7.116, 13.053], [10.235, 8.206, 19.318], [10.105, 3.254, 16.253]]}, "structure_after_r2SCAN": {"cell_angstrom": [10.5, 10.5, 32.0], "elements": "O Si O O O O O O O O O O O Si Si Si O O Si Si O O O O Si Si O Si Si O Si O Si O O O O Si O Si Si O O O Si O O O O O Si O O O O O O O Si O Si O Si O O Si Si Si Si O O O O Hf O O O Hf O O O Hf O O Hf O O Hf Hf O O Hf O O O O Hf O O O O Hf Hf O Hf O Hf Hf O Hf O O O Hf O O Hf O O Hf O O O Hf Hf O Hf O O O O Hf Hf O O Hf O O O O O Hf O O La O O La O O La O O O O W La O O W O O O O O O W W O O O La O O W O W O O La O O O", "tags": "100110001110111100110010000011100110110001111101011010011110000111001100121121222111221122211111122121222221211212221121221121112212211221112221111111111111111111111111111111111111111", "positions_angstrom": [[9.046, 8.802, 15.145], [8.002, 7.991, 6.05], [7.133, 3.147, 7.42], [7.927, 6.583, 9.482], [1.376, 6.46, 10.86], [8.863, 3.274, 5.513], [6.727, 7.056, 5.663], [1.797, 2.548, 8.499], [8.416, 8.129, 12.166], [6.419, 1.85, 12.431], [2.857, 8.099, 9.467], [3.029, 1.208, 6.585], [2.335, 10.485, 10.956], [8.995, 9.395, 11.326], [9.8, 4.06, 11.488], [6.681, 5.977, 14.114], [7.755, 9.486, 5.388], [6.931, 1.698, 5.164], [4.915, 5.204, 11.616], [3.321, 9.61, 11.912], [6.109, 5.636, 7.796], [7.339, 0.576, 7.524], [8.684, 2.881, 11.65], [2.779, 5.827, 8.401], [5.842, 5.8, 6.209], [6.678, 1.872, 8.291], [9.803, 2.257, 7.968], [6.895, 0.259, 5.965], [4.336, 8.746, 9.398], [2.414, 5.892, 13.394], [9.149, 6.727, 12.612], [10.271, 7.116, 8.181], [10.006, 3.238, 6.65], [1.198, 1.303, 12.863], [6.012, 5.159, 10.395], [5.298, 10.439, 5.968], [4.226, 3.884, 12.154], [7.567, 1.761, 11.334], [10.113, 4.796, 7.096], [2.876, 5.554, 6.801], [8.895, 7.682, 8.839], [2.5, 7.786, 18.55], [8.072, 0.194, 11.433], [4.58, 9.336, 10.916], [1.647, 6.887, 12.442], [0.013, 3.84, 10.028], [8.03, 8.326, 7.634], [3.83, 6.19, 10.906], [1.516, 6.285, 6.216], [8.265, 6.142, 13.84], [0.934, 0.577, 11.472], [4.183, 9.732, 8.133], [2.381, 4.485, 18.912], [0.881, 2.665, 6.001], [4.234, 6.1, 6.078], [9.279, 8.878, 9.841], [2.378, 8.378, 12.5], [3.777, 10.335, 13.272], [2.658, 6.549, 9.849], [3.01, 3.944, 6.608], [10.464, 6.344, 6.757], [6.355, 4.455, 5.393], [4.367, 0.51, 7.171], [0.334, 3.998, 12.683], [0.202, 1.263, 10.226], [6.358, 6.26, 9.252], [2.219, 2.569, 6.92], [7.271, 3.165, 5.808], [0.334, 2.498, 9.199], [5.524, 7.662, 9.231], [9.401, 7.14, 5.751], [5.075, 1.674, 8.073], [7.168, 0.805, 19.123], [9.069, 10.388, 26.577], [4.659, 4.337, 19.988], [4.526, 2.913, 15.356], [5.568, 8.925, 25.183], [8.332, 2.443, 19.365], [2.069, 1.148, 24.997], [2.07, 3.673, 25.185], [7.319, 1.182, 26.952], [8.78, 6.167, 22.901], [7.597, 3.546, 17.544], [9.429, 1.932, 20.961], [7.318, 7.806, 25.473], [3.817, 6.433, 26.944], [7.305, 1.896, 23.178], [5.418, 0.944, 22.855], [2.069, 10.39, 26.578], [3.82, 9.24, 27.004], [9.067, 1.142, 24.994], [5.562, 6.84, 22.855], [7.336, 7.688, 23.399], [0.572, 5.929, 17.465], [0.335, 2.411, 23.22], [8.849, 9.864, 21.825], [5.566, 10.719, 18.078], [3.819, 1.182, 26.948], [2.069, 8.923, 25.186], [5.957, 9.907, 21.738], [5.57, 6.399, 24.992], [0.076, 8.624, 21.704], [3.819, 2.558, 25.478], [9.069, 3.668, 25.188], [5.569, 5.142, 26.574], [7.316, 3.992, 27.003], [3.817, 7.809, 25.475], [0.357, 3.568, 21.275], [7.318, 9.24, 27.0], [2.142, 1.285, 22.902], [6.932, 5.259, 22.705], [0.32, 3.989, 27.003], [0.633, 10.358, 22.676], [5.57, 10.391, 26.577], [9.07, 8.919, 25.185], [0.316, 6.43, 26.953], [9.202, 1.05, 22.765], [2.107, 2.29, 21.081], [9.072, 6.392, 24.992], [2.313, 6.414, 22.794], [2.063, 6.397, 24.994], [3.819, 3.992, 27.003], [9.058, 7.267, 21.304], [3.6, 2.6, 19.765], [0.318, 7.803, 25.478], [3.566, 10.463, 22.605], [5.786, 4.014, 21.593], [1.609, 4.995, 21.69], [0.319, 9.239, 27.005], [7.318, 6.433, 26.944], [1.96, 7.816, 21.365], [2.068, 5.141, 26.576], [7.318, 2.555, 25.478], [7.272, 3.705, 20.32], [3.832, 7.758, 23.358], [0.319, 2.554, 25.477], [5.569, 3.674, 25.183], [6.684, 9.988, 16.198], [2.362, 2.029, 18.087], [0.279, 7.349, 23.308], [5.571, 1.148, 24.996], [9.069, 5.14, 26.577], [0.317, 1.18, 26.949], [5.062, 2.184, 21.301], [3.858, 9.242, 20.743], [9.479, 4.501, 22.224], [4.228, 0.719, 19.41], [0.824, 9.964, 14.386], [4.187, 0.497, 16.487], [6.534, 4.626, 14.995], [4.323, 6.326, 18.976], [7.161, 2.172, 15.603], [9.152, 5.562, 11.509], [5.423, 5.247, 17.22], [4.233, 5.329, 22.493], [7.584, 8.439, 16.028], [2.345, 3.634, 13.487], [5.437, 8.905, 18.713], [7.068, 1.983, 9.819], [8.968, 2.17, 16.123], [4.984, 2.642, 17.754], [2.006, 1.414, 15.322], [9.217, 1.301, 17.619], [10.436, 9.834, 11.974], [0.903, 9.537, 16.812], [3.824, 2.347, 23.462], [6.039, 3.722, 16.587], [1.164, 8.986, 18.488], [10.326, 3.621, 19.115], [7.976, 7.895, 17.627], [1.81, 10.253, 19.488], [5.576, 0.893, 14.137], [5.708, 6.012, 12.852], [6.423, 7.283, 15.126], [3.166, 2.042, 16.474], [9.633, 1.108, 14.906], [1.016, 4.311, 17.73], [2.246, 3.876, 16.32], [5.517, 7.216, 20.838], [7.467, 8.773, 20.295], [0.143, 7.193, 13.073], [10.208, 8.622, 19.497], [10.119, 3.544, 16.344]]}, "run_times": ["melt and quench of 2 cells with the learned potential PET-MAD, 64 runs (183 atoms): 2,870 to 6,989 s each on 4 vCPUs (AMD EPYC, Intel Xeon).", "r²SCAN relaxation, 127 runs (183 atoms): 169 to 1,057 s each on 16 vCPUs (AMD EPYC, Intel Xeon).", "HSE06 single point, 3 runs (183 atoms): 567 to 1,254 s each on 16 vCPUs (AMD EPYC, Intel Xeon)."]}